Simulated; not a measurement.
{"formula": "C30H22Fe2N4O4", "space_group": "P-1", "property": "Mössbauer parameters", "of": {"nucleus": "57Fe"}, "method": {"name": "r²SCAN+rVV10", "program": "dft", "known_error": "In our tests its isomer shifts missed 37 measured ones by 0.07 mm/s on average, and its splittings were typically a quarter off, but far more in FeSi, FeP and FeSe and where d orbitals are nearly degenerate."}, "notes": ["The parameters are for atoms at rest. Velocities are for the γ ray of 14.41 keV. The splitting has the sign of eQVzz, for the excited level's tabulated quadrupole moment Q of +160 mb (Stone, IAEA, INDC(NDS)-0833, 2021).", "The isomer shift is against α-iron, at room temperature, from the density at the nucleus by a straight line that is fitted to the measured shifts of 37 sites.", "The remaining notes are on the crystal's structure and ground state.", "In a crystal of molecules, the gap in r²SCAN+rVV10 was typically 35 to 45% narrower than by G₀W₀ in our tests."], "structure": {"cell": {"a": 7.731, "b": 9.117, "c": 10.146, "alpha": 112.35, "beta": 91.75, "gamma": 112.69}, "sites": [["N", "2i", 0.0163, 0.4637, 0.2244], ["N", "2i", 0.2104, 0.4905, 0.5205], ["H", "2i", 0.0473, 0.0834, 0.8411], ["H", "2i", 0.0642, 0.1251, 0.4397], ["H", "2i", 0.1681, 0.8288, 0.3039], ["H", "2i", 0.2256, 0.0761, 0.0399], ["H", "2i", 0.2921, 0.039, 0.5757], ["H", "2i", 0.3272, 0.6534, 0.9831], ["H", "2i", 0.3159, 0.005, 0.7991], ["H", "2i", 0.3558, 0.3812, 0.0169], ["H", "2i", 0.4092, 0.0717, 0.2411], ["H", "2i", 0.4059, 0.6624, 0.2452], ["H", "2i", 0.4441, 0.3902, 0.2712], ["Fe", "2i", 0.231, 0.337, 0.7367], ["C", "2i", 0.0313, 0.3314, 0.2024], ["C", "2i", 0.0374, 0.7407, 0.2225], ["C", "2i", 0.0539, 0.4457, 0.8261], ["C", "2i", 0.0773, 0.2145, 0.8538], ["C", "2i", 0.1987, 0.2136, 0.5167], ["C", "2i", 0.227, 0.5162, 0.9299], ["C", "2i", 0.2402, 0.3723, 0.9471], ["C", "2i", 0.2362, 0.6352, 0.537], ["C", "2i", 0.2867, 0.4002, 0.567], ["C", "2i", 0.3189, 0.1695, 0.589], ["C", "2i", 0.346, 0.0433, 0.0225], ["C", "2i", 0.3968, 0.003, 0.887], ["C", "2i", 0.4493, 0.0405, 0.1356], ["C", "2i", 0.4599, 0.4719, 0.6715], ["C", "2i", 0.4791, 0.328, 0.6841], ["O", "2i", 0.0607, 0.212, 0.1969], ["O", "2i", 0.2432, 0.7676, 0.5406]], "relaxed_in": "r²SCAN+rVV10", "starting_structure": "a measured one from the Crystallography Open Database"}, "values": {"sites": {"Fe": {"isomer_shift_mm_per_s": 0.41, "quadrupole_splitting_mm_per_s": 1.94, "Vzz_1e21_V_per_m2": 11.6, "asymmetry": 0.08, "Vzz_axis": "at 38° to its shortest bond (to C)"}}}, "ground_state": {"method": "r²SCAN+rVV10", "program": "dft", "energy_above_hull_meV_per_atom": 278, "magnetic_order": "none"}, "notes_on_the_results": {"notes": ["By Löwdin's projections, Fe's d orbitals hold 6.89 electrons, and dxy + dx²−y² − (dxz + dyz)/2 − dz² is +0.62, with z along the axis of Vzz. These counts move charge from anions to cations, so they compare only between sites with like neighbours, and to about 0.03 electron. A positive imbalance makes Vzz more positive, but uneven p orbitals, which aren't counted, often outweigh it."]}, "run_times": {"this_property": ["r²SCAN+rVV10 single point with electric field gradients (62 atoms, 80 k-points): 29 s on 16 vCPUs (AMD EPYC).", "r²SCAN+rVV10 single point (62 atoms, 80 k-points): 80 s on 16 vCPUs (Intel Xeon).", "Together these used 29 vCPU-minutes."]}}